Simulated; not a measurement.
{"formula": "Ag2GaBO4", "space_group": "I-4", "property": "point defect", "of": {"defect": "Co on Ga's site"}, "method": {"name": "HSE06 supercell at one k-point, with the atoms held where r²SCAN left them after a search in PBEsol, and corrected for its size", "program": "VASP 6.6.1, with our DFT code for the band gap and the permittivities, and pydefect 0.10.1 for the correction", "known_error": "Twelve levels of V to Ni in five semiconductors, none an oxide or halide, lay 0.2 eV too near the valence band on average and up to 0.75."}, "notes": ["Charges from +2 to −2 were calculated, in a supercell of 64 atoms whose images lie 9.8 Å apart. There, at one mean-value k-point, away from Γ, VASP relaxed 26 defect structures with PBEsol, and then, with r²SCAN, the best at each charge that the defect held. A relaxation stops, often at its first step in the second functional, once it is predicted to gain under 4 meV more in the first or 8 meV in the second, and that gain is counted. One that runs out of steps may have up to 50 meV left. The size correction (after Kumagai and Oba) uses a static permittivity of 10.7 to 11.7 by axis.", "VASP then ran HSE06 on five of the defect's structures and on the perfect cell, with the atoms held. Those are the states that were stable in r²SCAN or might become so, with any other spin that lay lowest in PBEsol but that neither of the two could hold, and the hybrid hasn't tested any other charge. The valence-band top is the perfect cell's highest level, moved by r²SCAN's step from its k-point to the true top, and the gap of 2.1 eV is HSE06's by our DFT code.", "Where Co has a partly filled d or f shell, its levels are less sure, since its structures and spins come from semilocal functionals, and a hybrid too can misplace such a shell.", "An electron that might trap itself beside it wasn't sought. Only the nearest neighbours are listed, so longer bonds may be left out.", "The remaining notes are on the crystal's structure and ground state.", "r²SCAN puts Cu's and Ag's filled d levels too high, so such a compound's gap is typically 0.8 to 1.5 eV too narrow, and can close."], "caution": "Some of these results are doubtful; see the notes after them.", "structure": {"cell": {"a": 4.894, "c": 7.507}, "sites": [["Ag", "2a", 0, 0, 0], ["Ag", "2c", 0, 0.5, 0.25], ["Ga", "2b", 0, 0, 0.5], ["B", "2d", 0, 0.5, 0.75], ["O", "8g", 0.1277, 0.2842, 0.6385]], "relaxed_in": "r²SCAN", "starting_structure": "a calculated one from the Alexandria database"}, "values": {"host_band_gap_eV": 2.07, "stable_charges": [1, 0, -1], "transition_levels": [{"charges": "+1/0", "above_valence_band_eV": 0.02, "below_conduction_band_eV": 2.05}, {"charges": "0/-1", "above_valence_band_eV": 1.66, "below_conduction_band_eV": 0.41}]}, "ground_state": {"method": "r²SCAN", "program": "our DFT code", "energy_above_hull_meV_per_atom": 77, "magnetic_order": "none"}, "notes_on_the_results": {"notes": ["As the Fermi level rises through the gap, the defect's charge goes from +1 to 0, then −1. (+1/0) lies 0.02 eV above the valence-band top and 2.05 eV below the conduction-band bottom. (0/−1) lies 1.66 eV above the valence-band top and 0.41 eV below the conduction-band bottom.", "Counting from the valence-band top, the study from r²SCAN's energies, in the same gap, has (+1/0) at 0.94 eV.", "At a charge of 0, with four unpaired electrons and 77% of the atoms' spin on one Co, it has 4 O at 1.87 Å, where Ga had 4 O at 1.85 Å. At a charge of −1, with three unpaired electrons and 90% of the atoms' spin on one Co, it has 4 O at 1.93 Å, where Ga had 4 O at 1.85 Å. At a charge of +1, with five unpaired electrons and 63% of the atoms' spin on one Co, it has 4 O at 1.84 Å, where Ga had 4 O at 1.85 Å.", "In HSE06 some of the charge is in a band at a charge of +2 and −2, so those are left out.", "The level (+1/0) lies so near the valence-band top that the charge +1 may not be stable."]}, "run_times": {"this_property": ["Our DFT code, r²SCAN single point (8 atoms, 5×5×5 k-mesh): 5 s on 4 vCPUs (Intel Xeon 6975P-C).", "Our DFT code, HSE06 single point with band energies (8 atoms, 6×6×6 k-mesh, bands at 2 k-points): 30 s on 16 vCPUs (AMD EPYC).", "Our DFT code, r²SCAN single point with band energies (8 atoms, 6×6×6 k-mesh, bands at 4 k-points): 11 s on 4 vCPUs (Intel Xeon Platinum 8175M).", "Our DFT code, r²SCAN DFPT Γ-point phonons, permittivity and Born charges with their ground state (8 atoms, 245 k-points, further k-points of its own for the field's response): 1.9 min on 4 vCPUs (Intel Xeon 6975P-C).", "pydefect, finite-size charge corrections, 31 runs: 1 to 3 s each on 4 vCPUs, summing to 63 s.", "Its runs, timed or not, include those on the perfect crystal, and the semilocal search for the defect's structures."]}}